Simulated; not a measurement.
{"formula": "Ca3GaN3", "space_group": "R3m", "property": "effective masses", "method": {"name": "r²SCAN without spin–orbit coupling or phonons, as the bare bands' conductivity masses, averaged over each edge's carriers at 300 K", "program": "The DFT code and BoltzTraP2 26.3.1", "known_error": "We have no test on bands as narrow as its holes', whose masses depend strongly on the functional, and whose real carriers often hop as small polarons, while in our tests the electrons' masses of 12 semiconductors were 8% off HSE06's."}, "notes": ["A carrier's mass is the harmonic mean over directions.", "The distance to the next band is the least at one k-point, among the states within 0.1 eV of the edge.", "Coordinates of k are in the reciprocal axes of the conventional cell.", "The remaining notes are on the crystal's structure and ground state.", "The gap in r²SCAN is typically 20 to 30% too narrow, by our tests."], "caution": "The crystal's structure or ground state is in some doubt; see the notes after the results.", "structure": {"cell": {"a": 10.432, "c": 3.737}, "sites": [["Ca", "9b", 0.1504, 0.8496, 0], ["Ga", "3a", 0, 0, 0.7857], ["N", "9b", 0.2294, 0.7706, 0.515]], "relaxed_in": "r²SCAN", "starting_structure": "a calculated one from the Alexandria database"}, "values": {"electron_mass_mₑ": 0.31, "electron_masses_by_direction_mₑ": {"in the ab plane": 0.29, "along c": 0.35}, "electron_density_of_states_mass_mₑ": 0.3, "effective_density_of_conduction_states_at_300_K_per_cm3": 4.2e+18, "conduction_bottom_at": "Γ", "distance_to_the_next_conduction_band_eV": 2.34, "hole_mass_mₑ": 4.6, "hole_masses_by_direction_mₑ": {"in the ab plane": 7.3, "along c": 2.7}, "hole_density_of_states_mass_mₑ": 11, "effective_density_of_valence_states_at_300_K_per_cm3": 9.1e+20, "valence_top_at": "near k = (0.05, 0.27, 0.02)", "distance_to_the_next_valence_band_eV": 0.0}, "ground_state": {"method": "r²SCAN", "program": "dft", "energy_above_hull_meV_per_atom": 94, "magnetic_order": "none"}, "notes_on_the_results": {"notes": ["The remaining notes are on the crystal's structure and ground state.", "The crystal lies 94 meV per atom above another structure of this formula, one from the Materials Project in space group P6_3/m."]}, "run_times": {"this_property": ["r²SCAN single point with band energies, 5 runs (7 atoms, 112 k-points): from 8 s (bands at 1 k-point) to 42 s (bands at 276 k-points) on 4 vCPUs (Intel Xeon), summing to 1.7 min.", "r²SCAN single point with band energies, 2 runs (7 atoms, 112 k-points, bands at 320 k-points): 10 to 19 s each on 16 vCPUs (Intel Xeon).", "BoltzTraP2, band interpolation and Boltzmann transport (7 atoms, 5 bands, 450 irreducible k-points): 50 s on 4 vCPUs (AMD EPYC).", "Together these used 18 vCPU-minutes."]}}